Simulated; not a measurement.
{"formula": "FrCm(SeO4)2", "space_group": "P-3", "property": "electric field gradients and quadrupole couplings", "method": {"name": "r²SCAN", "program": "dft", "known_error": "In our tests on 74 crystals, none a known magnet or with a U, 83 quadrupole couplings lay typically 10% from the measured ones, but small ones can be far off, and in four salts with nearly degenerate d orbitals Fe's Mössbauer splittings were mostly 1.6 to 3 times too large."}, "notes": ["The gradients are for atoms at rest. Vzz is the tensor's principal value of largest size. A coupling is the size of eQVzz/h, for the isotope's tabulated quadrupole moment Q (Stone, IAEA, INDC(NDS)-0833, 2021). A site's number counts its element's sites in the structure's order.", "Spin–orbit coupling is left out, which can move the gradients at and beside Cm. In our tests it moved some heavy elements' by next to nothing, and Bi's in Bi₂Se₃ by over half.", "We haven't compared a gradient at Fr with measurement, so the known error doesn't cover it.", "The gradients are those of the magnetic state, whose order, uneven filling of the orbitals or slight distortion can give a site a gradient or an asymmetry that the structure's symmetry forbids. Where it makes a site's atoms differ, the largest is given. An NQR line leaves out the hyperfine field of that order, which would split it.", "The remaining notes are on the crystal's structure and ground state.", "Nearly all the compounds of Cm and Fr from which the hull is built are copies of like elements' compounds, so a missing competing phase is likelier than usual.", "The gap in r²SCAN is typically 20 to 30% too narrow, by our tests.", "With spin–orbit coupling a gap in r²SCAN is usually too narrow, so it needn't be nearer the real one than the gap without.", "r²SCAN can choose the wrong magnetic order, or give one to a crystal that really has none."], "structure": {"cell": {"a": 5.55, "c": 9.208}, "sites": [["Fr", "1a", 0, 0, 0], ["Cm", "1b", 0, 0, 0.5], ["Se", "2d", "1/3", "2/3", 0.281], ["O", "2d", "1/3", "2/3", 0.1054], ["O", "6g", 0.0841, 0.3656, 0.3444]], "relaxed_in": "r²SCAN", "starting_structure": "a guess, made by putting other elements into another crystal's structure, with its cell estimated from like compounds, by learned potentials and a fit to DFT's volumes"}, "values": {"sites": {"Fr": {"Vzz_1e21_V_per_m2": 13.9, "asymmetry": 0.0}, "Cm": {"Vzz_1e21_V_per_m2": null}, "Se": {"Vzz_1e21_V_per_m2": -6.01, "asymmetry": 0.0}, "O1": {"Vzz_1e21_V_per_m2": 18.1, "asymmetry": 0.0, "Vzz_axis": "along c (towards a neighbouring Se)", "isotope": "17O", "quadrupole_coupling_size_MHz": 11.2, "highest_NQR_line_MHz": 3.36}, "O2": {"Vzz_1e21_V_per_m2": 16.7, "asymmetry": 0.02, "Vzz_axis": "towards a neighbouring Se", "isotope": "17O", "quadrupole_coupling_size_MHz": 10.4, "highest_NQR_line_MHz": 3.11}}}, "ground_state": {"method": "r²SCAN", "program": "dft", "energy_above_hull_meV_per_atom": 0, "magnetic_order": "antiferromagnetic"}, "notes_on_the_results": {"notes": ["In 10²¹ V/m², Vzz comes out as −14.0 (asymmetry 0.00) at Cm. That isn't given as a value, since the f shell may be partly filled, and this calculation can't be relied on for which of its orbitals are filled.", "By Löwdin's projections, O1's p orbital along the axis of Vzz holds 1.36 electrons, and the two across it 1.81 each on average; O2's p orbital along the axis of Vzz holds 1.38 electrons, and the two across it 1.80 each on average. These counts move charge from anions to cations, so they compare only between sites with like neighbours, and to about 0.03 electron. In our tests such counts followed large changes of a gradient, but not always those of about 10%."]}, "run_times": {"this_property": ["r²SCAN single point with electric field gradients (24 atoms, 96 k-points, spin-polarised): 60 s on 16 vCPUs (Intel Xeon).", "r²SCAN single point (24 atoms, 96 k-points, spin-polarised): 87 s on 16 vCPUs (Intel Xeon).", "Together these used 39 vCPU-minutes."]}}